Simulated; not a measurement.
{"formula": "ScPO4", "space_group": "I4_1/amd", "property": "point defect", "of": {"defect": "S on O's site"}, "method": {"name": "HSE06 supercell at one k-point, with the atoms held where r²SCAN left them after a search in PBEsol, and corrected for its size", "program": "VASP 6.6.1, with our DFT code for the band gap and the permittivities, and pydefect 0.10.1 for the correction"}, "notes": ["Charges from +4 to −2 were calculated, in a supercell of 96 atoms whose images lie 11.0 Å apart. There, at one mean-value k-point, away from Γ, VASP relaxed 25 defect structures with PBEsol, and then, with r²SCAN, the best at each charge that the defect held. A relaxation stops, often at its first step in the second functional, once it is predicted to gain under 4 meV more in the first or 8 meV in the second, and that gain is counted. One that runs out of steps may have up to 50 meV left. The size correction (after Kumagai and Oba) uses a static permittivity of 10.2 to 12.7 by axis.", "No charge more positive than +4 was calculated, though it may reach one, so a level may be missing. An electron that might trap itself beside it wasn't sought. Only the nearest neighbours are listed, so longer bonds may be left out.", "The remaining notes are on the crystal's structure and ground state.", "The gap in r²SCAN is typically 20 to 30% too narrow, by our tests."], "caution": "Some of these results are doubtful; see the notes after them.", "structure": {"origin_choice": 2, "cell": {"a": 6.591, "c": 5.793}, "sites": [["Sc", "4a", 0, 0.75, 0.125], ["P", "4b", 0, 0.25, 0.375], ["O", "16h", 0, 0.0698, 0.2065]], "relaxed_in": "r²SCAN", "starting_structure": "a measured one from the Crystallography Open Database"}, "values": {"host_band_gap_eV": 6.7, "stable_charges": null, "transition_levels": [{"charges": "+4/+2", "above_valence_band_eV": 0.53, "below_conduction_band_eV": 6.17}, {"charges": "+2/0", "above_valence_band_eV": 1.72, "below_conduction_band_eV": 4.97}, {"charges": "0/-2", "above_valence_band_eV": null, "below_conduction_band_eV": null}]}, "ground_state": {"method": "r²SCAN", "program": "our DFT code", "energy_above_hull_meV_per_atom": 0, "magnetic_order": "none"}, "notes_on_the_results": {"notes": ["VASP then ran HSE06 on seven of the defect's structures and on the perfect cell, with the atoms held. Those are the states that were stable in r²SCAN or might become so, and the hybrid hasn't tested any other charge. The valence-band top is the perfect cell's highest level, moved by r²SCAN's step from its k-point to the true top, and the gap of 6.7 eV is HSE06's by our DFT code.", "The study in r²SCAN has these doubts. At a charge of −2, but for the move of the conduction-band bottom to HSE06's, electrons are bound hardly more deeply than in the perfect crystal, if at all, and may lie on the host. So that charge isn't counted. Whether a charge more negative than 0 is stable isn't known, since that turns on an energy that this method can't give. The hybrid ran only on its structures, so a level beside a charge of −2 isn't settled here either.", "As the Fermi level rises through the gap, the defect's charge seems to go from +4 to +2, then 0, then −2. (+4/+2) lies 0.53 eV above the valence-band top and 6.17 eV below the conduction-band bottom. It takes more than one electron at once (negative U), and there the charge +3 lies 0.53 eV higher. (+2/0) lies 1.72 eV above the valence-band top and 4.97 eV below the conduction-band bottom. It takes more than one electron at once (negative U), and there the charge +1 lies 0.16 eV higher. (0/−2) isn't settled, and came out 6.02 eV above the valence-band top and 0.68 eV below the conduction-band bottom. It takes more than one electron at once (negative U), and there the charge −1 lies 0.93 eV higher.", "Counting from the valence-band top, the study from r²SCAN's energies, in the same gap, has (+4/+2) at 0.49 eV; (+2/+1) at 1.61 eV; (+1/0) at 1.65 eV; (0/−2) at 5.90 eV. Not all of that study's levels are settled.", "At a charge of 0, it has 1 P at 1.94 Å and 2 Sc at 2.34 to 2.43 Å, where O had 1 P at 1.54 Å and 2 Sc at 2.16 to 2.26 Å. At a charge of −2, it has 2 Sc at 2.33 to 2.39 Å, 1 P at 2.43 Å and 4 O at 2.58 to 2.82 Å, where O had 1 P at 1.54 Å, 2 Sc at 2.16 to 2.26 Å and 4 O at 2.38 to 2.58 Å, and one P atom has moved 1.0 Å away from the defect's site. At a charge of +2, it has 1 O at 1.69 Å, where O had 1 P at 1.54 Å and 2 Sc at 2.16 to 2.26 Å (of which 2 Sc are now 2.53 to 2.61 Å away and 1 P is now 2.06 Å away), and lies 0.8 Å off the site. At a charge of +4, it has 2 O at 1.64 Å, where O had 1 P at 1.54 Å and 2 Sc at 2.16 to 2.26 Å (of which 2 Sc are now 2.61 to 3.20 Å away and 1 P is now 2.27 Å away), and lies 1.3 Å off the site.", "At a charge of +4, HSE06 leaves a force of 1.1 eV/Å, net of any in the perfect cell, on an atom, so that state might gain up to some tenths of an eV by relaxing.", "In the study in r²SCAN, the last hole at a charge of +4 is bound hardly more deeply, if at all, than one that traps itself in the perfect crystal, which gains 0.40 eV with its self-interaction avoided. So it may belong or pass to the host, and that charge may not be stable. HSE06 often makes so wide a gap too narrow, by a few tenths of an eV or, in the widest, by over 2 eV, so levels may lie further from one edge or both than is given, and one just inside the true gap may be missed."], "on_the_method": {"known_error": "This sort of defect wasn't checked systematically, but donors' levels deeper than 0.1 eV were 0.3 eV from measured ones on average, and anion vacancies' 0.5 eV."}}, "run_times": {"this_property": ["Our DFT code, r²SCAN single point (12 atoms, 72 k-points): 6 s on 4 vCPUs (Intel Xeon Platinum 8375C).", "Our DFT code, HSE06 single point with band energies (12 atoms, 45 k-points, bands at 3 k-points): 20 s on 16 vCPUs (AMD EPYC).", "Our DFT code, r²SCAN single point with band energies (12 atoms, 192 k-points, bands at 4 k-points): 6 s on 4 vCPUs (AMD EPYC).", "Our DFT code, r²SCAN DFPT Γ-point phonons, permittivity and Born charges with their ground state (12 atoms, 72 k-points, further k-points of its own for the field's response): 12 s on 16 vCPUs (Intel Xeon).", "pydefect, finite-size charge corrections, 33 runs: 2 to 4 s each on 4 vCPUs, summing to 89 s.", "Its runs, timed or not, include those on the perfect crystal, and the semilocal search for the defect's structures."]}}